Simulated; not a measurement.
{"material": "Au2Al", "space_group": "I4/mmm (139)", "method": "Plane-wave PAW DFT in our DFT code, on a perfect, fully ordered crystal, which may really be disordered, or stable only at another pressure or temperature. The main method, r²SCAN, relaxed it at 0 K within its space group, and searched its primitive cell for a lower electronic or magnetic state. Its Fermi surface is in r²SCAN, PBEsol, LAK (the meta-GGA of Lebeda, Aschebrock and Kümmel), HSE06 and r²SCAN with spin–orbit coupling, all from that structure and any moments, with no further search. Spin–orbit coupling is left out unless it's named. The interpolated bands were cut into sheets at a row of energies, for a thermal mean at 295 K, and Chambers's formula was summed over the electrons' semiclassical orbits on them, without magnetic breakdown. Except in any section on phonons, the scattering isn't calculated. Every state is assumed to have either the same mean free path λ or the same relaxation time, whose size then cancels from the weak-field Hall coefficient.", "definitions": "The Hall tensor R is that of E = (R B) × J, and is negative for electrons. Its mean is a third of its trace. The Hall density is 1/|eR|, from that mean, and counts the carriers only for a single round pocket. ρλ is the resistivity times an equal path, and its mean is that of the mean conductivity. The Hall mobility is the size of the mean R over the mean resistivity, so in an anisotropic metal it mixes directions. It's left out where the anisotropy is extreme, or puts it above the mobility for every choice of axes. The ballistic conductance is per area of the named plane. x lies along a, y in the plane of a and b, and z at right angles to both.", "tests": "Our tests, as shares of a Hall tensor's largest component (or of 0.5e-10 m³/C, if that is more), for assumed scattering: in the main method, finer meshes and sheets moved about 4,000 metals' tensors at 0 K by a median 0.3%, about one in 100 by over 10%, and the worst by 56%. Our own sum over the triangles stands in for the orbits where the usual sheets failed, where ρλ differs over tenfold between directions, or where the tensors at 0 and 295 K lie very far apart. In PBEsol, VASP with BoltzTraP2 repeated 131 cells of up to 8 atoms within a median 2.5% for equal paths and 5% for equal times, though a tenth were over about 20% off, and the worst 73%. The finer settings moved the mean transverse magnetoresistance at 100 T nm by a median 0.3% of itself and up to 20%, where it's over 0.001%. HSE06's k-mesh is twice as coarse as the others', and neither it nor the phonons' meshes were tested.", "lab_check": "Our Hall coefficients missed their lab check, which was fixed beforehand for equal paths. In 15 nonmagnetic compounds at room temperature, two of them silicides and none an aluminide, the main method's differed from the measured ones by a median 59%, with one sign wrong, and 5 of 14 elements' signs were wrong too. For equal times the compounds' differed by 57%, with no sign wrong. With the phonons' own scattering they differed by 39%, with no sign wrong, in the 14 that gave a value. Most of the measurements are of films or were read off figures, and three doubtful ones were left out. Other studies of three of our worst misses, which we looked for only afterwards, differ from those used by up to tenfold and lie nearer to ours, so these figures may overstate our errors up to twofold.", "series": ["The Al–Au system: Hall coefficients", "Crystals in I4/mmm with 2 Au and 1 X in the primitive cell: Hall coefficients"], "doubts": ["Some of these results are doubtful; see the notes after them."], "with_the_phonons'_scattering": {"method": "The linearised Boltzmann equation was solved at 295 K, at each functional's own 0 K lattice and without spin–orbit coupling, with harmonic phonons and their couplings from density-functional perturbation theory. It leaves out thermal expansion, anharmonicity, defects and all other scattering. The mean free path is ρλ over the resistivity, averaged over three axes.", "no_result": {"r²SCAN": "Its harmonic phonons have imaginary modes, of up to 4.7i meV, beside which the scattering has no converged value.", "PBEsol": "Its harmonic phonons have imaginary modes, of up to 4.7i meV, beside which the scattering has no converged value.", "RPBE": "Its harmonic phonons have imaginary modes, of up to 4.7i meV, beside which the scattering has no converged value."}}, "Hall_coefficient_at_295_K_for_assumed_scattering_1e-10_m3_C": {"r²SCAN": {"equal_mean_free_paths": {"field along a": 1.83, "field along c": 1.6, "mean": 1.75}, "equal_relaxation_times": {"field along a": 0.634, "field along c": 0.344, "mean": 0.537}}, "PBEsol": {"equal_mean_free_paths": {"field along a": 1.79, "field along c": 1.59, "mean": 1.73}, "equal_relaxation_times": {"field along a": 0.631, "field along c": 0.331, "mean": 0.531}}, "LAK": {"equal_mean_free_paths": {"field along a": 1.77, "field along c": 1.51, "mean": 1.68}, "equal_relaxation_times": {"field along a": 0.538, "field along c": 0.281, "mean": 0.452}}, "HSE06": {"equal_mean_free_paths": {"field along a": 1.73, "field along c": 1.8, "mean": 1.75}, "equal_relaxation_times": {"field along a": 0.488, "field along c": 0.416, "mean": 0.464}}, "r²SCAN with spin–orbit coupling": {"equal_mean_free_paths": {"field along a": 1.91, "field along c": 1.61, "mean": 1.81}, "equal_relaxation_times": {"field along a": 0.759, "field along c": 0.341, "mean": 0.62}}}, "its_mean_for_equal_paths": {"sign": "All 5 methods with a value have it positive, though they share that assumption.", "range_across_methods_1e-10_m3_C": 0.13, "as_percent_of_their_mean_size": 7.5}, "from_that_mean": {"r²SCAN": {"sign": "as of holes", "Hall_density_1e22_per_cm3": 3.56, "Hall_density_per_atom": 0.583, "Hall_mobility_for_each_nm_of_path_cm2_V_s": 1.58}, "PBEsol": {"sign": "as of holes", "Hall_density_1e22_per_cm3": 3.62, "Hall_density_per_atom": 0.593, "Hall_mobility_for_each_nm_of_path_cm2_V_s": 1.56}, "LAK": {"sign": "as of holes", "Hall_density_1e22_per_cm3": 3.71, "Hall_density_per_atom": 0.608, "Hall_mobility_for_each_nm_of_path_cm2_V_s": 1.52}, "HSE06": {"sign": "as of holes", "Hall_density_1e22_per_cm3": 3.56, "Hall_density_per_atom": 0.583, "Hall_mobility_for_each_nm_of_path_cm2_V_s": 1.58}, "r²SCAN with spin–orbit coupling": {"sign": "as of holes", "Hall_density_1e22_per_cm3": 3.45, "Hall_density_per_atom": 0.565, "Hall_mobility_for_each_nm_of_path_cm2_V_s": 1.6}}, "by_band_in_r²SCAN_for_equal_paths": {"about": "The bands near the Fermi level, upwards in energy, but for those with next to no part. Two that a screw axis sticks together on a face of the zone count as one.", "bands": [{"percent_of_the_conductivity": 19.3, "part_of_the_mean_Hall_coefficient_1e-10_m3_C": 1.65}, {"percent_of_the_conductivity": 80.7, "part_of_the_mean_Hall_coefficient_1e-10_m3_C": 0.101}]}, "magnetoresistance": {"about": "The rise of the resistivity in a field, in % and to no finer than 0.001, for equal paths. It depends only on the field times the path. A mean is over fields and currents along x, y and z. These values have no lab check.", "transverse_mean": {"r²SCAN": {"100 T nm": 0.54, "1000 T nm": 23.0}, "PBEsol": {"100 T nm": 0.53, "1000 T nm": 23.0}, "LAK": {"100 T nm": 0.55, "1000 T nm": 24.0}, "HSE06": {"100 T nm": 0.57, "1000 T nm": 24.0}, "r²SCAN with spin–orbit coupling": {"100 T nm": 0.51, "1000 T nm": 23.0}}, "longitudinal_mean": {"r²SCAN": {"100 T nm": 0.33, "1000 T nm": 16.0}, "PBEsol": {"100 T nm": 0.33, "1000 T nm": 15.0}, "LAK": {"100 T nm": 0.33, "1000 T nm": 16.0}, "HSE06": {"100 T nm": 0.37, "1000 T nm": 16.0}, "r²SCAN with spin–orbit coupling": {"100 T nm": 0.32, "1000 T nm": 16.0}}, "in_r²SCAN_at_100_T_nm": {"field along x": {"current along x": 0.3, "current along y": 0.46, "current along z": 0.68}, "field along y": {"current along x": 0.46, "current along y": 0.3, "current along z": 0.68}, "field along z": {"current along x": 0.47, "current along y": 0.47, "current along z": 0.4}}}, "Fermi_surface": {"r²SCAN": {"rho_lambda_1e-16_ohm_m2": {"along a": 9.99, "along c": 14.1, "mean": 11.1}, "mean_speed_1e5_m_s": 13.1, "ballistic_conductance_1e15_S_m2": {"(001)": 0.585, "(100)": 0.726, "(110)": 0.73, "(101)": 0.704, "(111)": 0.721}}, "PBEsol": {"rho_lambda_1e-16_ohm_m2": {"along a": 10.0, "along c": 14.1, "mean": 11.1}, "mean_speed_1e5_m_s": 12.3, "ballistic_conductance_1e15_S_m2": {"(001)": 0.585, "(100)": 0.723, "(110)": 0.729, "(101)": 0.702, "(111)": 0.72}}, "LAK": {"rho_lambda_1e-16_ohm_m2": {"along a": 10.0, "along c": 14.0, "mean": 11.1}, "mean_speed_1e5_m_s": 13.3, "ballistic_conductance_1e15_S_m2": {"(001)": 0.585, "(100)": 0.724, "(110)": 0.726, "(101)": 0.703, "(111)": 0.717}}, "HSE06": {"rho_lambda_1e-16_ohm_m2": {"along a": 9.83, "along c": 14.9, "mean": 11.1}, "mean_speed_1e5_m_s": 14.1, "ballistic_conductance_1e15_S_m2": {"(001)": 0.565, "(100)": 0.731, "(110)": 0.738, "(101)": 0.707, "(111)": 0.727}}, "r²SCAN with spin–orbit coupling": {"rho_lambda_1e-16_ohm_m2": {"along a": 10.1, "along c": 14.6, "mean": 11.3}, "mean_speed_1e5_m_s": 12.6, "ballistic_conductance_1e15_S_m2": {"(001)": 0.568, "(100)": 0.714, "(110)": 0.719, "(101)": 0.692, "(111)": 0.709}}}, "at_0_K": {"Hall_coefficient_1e-10_m3_C": {"r²SCAN": {"equal_mean_free_paths": {"field along a": 1.83, "field along c": 1.6, "mean": 1.75}, "equal_relaxation_times": {"field along a": 0.633, "field along c": 0.344, "mean": 0.537}}}, "largest_change_of_a_component_with_finer_meshes_and_sheets_in_r²SCAN": {"equal_mean_free_paths": {"1e-10_m3_C": 0.003, "percent_of_the_largest_component": 0.2}, "equal_relaxation_times": {"1e-10_m3_C": 0.002, "percent_of_the_largest_component": 0.3}}}, "copper_calculated_likewise": {"Hall_coefficient_at_295_K_1e-10_m3_C": {"with_the_phonons'_scattering": {"r²SCAN": -0.399, "PBEsol": -0.389, "RPBE": -0.477}, "equal_mean_free_paths": {"r²SCAN": -0.357, "PBEsol": -0.358, "LAK": -0.35, "HSE06": -0.375}, "equal_relaxation_times": {"r²SCAN": -0.452, "PBEsol": -0.453, "LAK": -0.444, "HSE06": -0.472}}, "transverse_magnetoresistance_at_100_T_nm_percent": {"r²SCAN": 0.027, "PBEsol": 0.027, "LAK": 0.027, "HSE06": 0.028}}, "structure_in_r²SCAN": {"conventional_cell": {"lengths_A": [3.3404, 3.3404, 8.814], "angles_deg": [90.0, 90.0, 90.0]}, "primitive_vectors_A": [[-1.6702, 1.6702, 4.407], [1.6702, -1.6702, 4.407], [1.6702, 1.6702, -4.407]], "fractional_sites": [["Au", 0.3439, 0.3439, 0.0], ["Au", 0.6561, 0.6561, 0.0], ["Al", 0.0, 0.0, 0.0]]}, "notes_on_the_results": {"doubts": ["Its lattice has imaginary harmonic phonons at 295 K in r²SCAN, PBEsol and RPBE, of up to 4.7i meV. Whether the real crystal keeps this structure wasn't calculated. In r²SCAN the program warned that its phonons hadn't converged with their meshes."]}, "run_times": ["r²SCAN relaxation of the crystal, with a search for lower electronic states, in our DFT code (3 atoms): 269 s on 32 vCPUs (Intel Xeon).", "r²SCAN Fermi sheets at 295 K, with their orbits in a magnetic field, in our DFT code (3 atoms): 45 s on 16 vCPUs (AMD EPYC).", "r²SCAN Fermi sheets at 0 K, with their orbits in a magnetic field, in our DFT code, 2 runs (3 atoms): 17 to 65 s each on 16 vCPUs (AMD EPYC 9755, Intel Xeon).", "PBEsol Fermi sheets at 295 K, with their orbits in a magnetic field, in our DFT code (3 atoms): 26 s on 16 vCPUs (AMD EPYC 9R45).", "LAK Fermi sheets at 295 K, with their orbits in a magnetic field, in our DFT code (3 atoms): 73 s on 16 vCPUs (Intel Xeon).", "HSE06 Fermi sheets at 295 K, with their orbits in a magnetic field, in our DFT code (3 atoms): 133 s on 16 vCPUs (AMD EPYC 9755).", "r²SCAN with spin–orbit coupling Fermi sheets at 295 K, with their orbits in a magnetic field, in our DFT code (3 atoms): 142 s on 16 vCPUs (Intel Xeon).", "r²SCAN phonons and their Hall coefficient, in our DFT code (3 atoms): 1,635 s on 32 vCPUs (AMD EPYC).", "PBEsol relaxation of the crystal, with a search for lower electronic states, in our DFT code (3 atoms): 113 s on 32 vCPUs (AMD EPYC 9755).", "PBEsol phonons and their Hall coefficient, in our DFT code (3 atoms): 3,446 s on 32 vCPUs (Intel Xeon).", "RPBE relaxation of the crystal, with a search for lower electronic states, in our DFT code (3 atoms): 179 s on 32 vCPUs (AMD EPYC 9755).", "RPBE phonons and their Hall coefficient, in our DFT code (3 atoms): 844 s on 32 vCPUs (AMD EPYC)."]}